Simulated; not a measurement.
{"formula": "Ba2CdAs2", "space_group": "Cmc2_1", "property": "Seebeck coefficient against doping and temperature", "of": {"carriers": "holes"}, "method": {"name": "Boltzmann equation at a constant relaxation time, on HSE06's bands with spin–orbit coupling, as our own script fitted them to its levels and r²SCAN's", "program": "The DFT code and BoltzTraP2 26.3.1", "known_error": "In our tests on 16 doped crystals with gaps under 1 eV in r²SCAN, it missed 66 measured coefficients by 20 μV/K in the median, and nine in ten by under 70. Our checks add no k-points between the lines that a note describes, so a value can occasionally be off by several times what they show, above all where many bands cross near an edge, as in a supercell."}, "notes": ["Each mass is that of one parabolic band with as many holes and the same conductivity or Seebeck coefficient.", "The values without an axis are for grains of all orientations side by side.", "While one sign of carrier conducts, the coefficient depends on how the relaxation time changes with energy, and not on its length. The second set of values has scattering in proportion to the density of states, which in doped crystals missed measurements by more, nearly always falling short, and sometimes had the wrong sign.", "Doping only moves the Fermi level in the static crystal's bands, which is crude at 10²¹ per cm³. Phonon drag and polarons are left out, and whether the crystal can be so doped or so heated isn't calculated."], "caution": "Some of these results are doubtful; see the notes after them.", "values": {"net_doping_per_cm3": [1e+18, 1e+19, 1e+20, 1e+21], "seebeck_coefficient_microvolt_per_K": {"300 K": [404, 218, 96, 37], "600 K": [539, 345, 182, 71], "900 K": [612, 426, 243, 100]}, "seebeck_coefficient_with_scattering_by_density_of_states_microvolt_per_K": {"300 K": [331, 146, 23, 0], "600 K": [437, 243, 79, 11], "900 K": [449, 314, 134, 23]}, "seebeck_coefficient_by_axis_microvolt_per_K": {"a": {"300 K": [400, 213, 89, 39], "600 K": [530, 337, 175, 75], "900 K": [612, 421, 240, 105]}, "b": {"300 K": [407, 221, 95, 35], "600 K": [536, 342, 175, 68], "900 K": [601, 419, 236, 96]}, "c": {"300 K": [416, 234, 127, 32], "600 K": [576, 382, 214, 62], "900 K": [627, 451, 262, 89]}}, "conductivity_over_relaxation_time_1e18_per_ohm_m_s": {"300 K": [0.061, 0.58, 4.3, 27], "600 K": [0.045, 0.44, 3.8, 25], "900 K": [0.036, 0.35, 3.3, 23]}, "conductivity_over_relaxation_time_by_axis_1e18_per_ohm_m_s": {"a": {"300 K": [0.12, 1.1, 7.8, 45], "600 K": [0.082, 0.8, 6.7, 43], "900 K": [0.063, 0.62, 5.6, 39]}, "b": {"300 K": [0.045, 0.42, 3.3, 18], "600 K": [0.033, 0.33, 2.8, 17], "900 K": [0.026, 0.25, 2.3, 15]}, "c": {"300 K": [0.022, 0.21, 1.9, 19], "600 K": [0.02, 0.2, 2.0, 16], "900 K": [0.019, 0.18, 1.8, 14]}}, "undoped_seebeck_coefficient_microvolt_per_K": {"600 K": -436, "900 K": -310}, "undoped_seebeck_coefficient_with_scattering_by_density_of_states_microvolt_per_K": {"600 K": -816, "900 K": -560}, "undoped_seebeck_coefficient_by_axis_microvolt_per_K": {"a": {"600 K": -49, "900 K": -82}, "b": {"600 K": -599, "900 K": -402}, "c": {"600 K": -708, "900 K": -477}}, "undoped_conductivity_over_relaxation_time_1e18_per_ohm_m_s": {"600 K": 0.00013, "900 K": 0.0066}, "undoped_conductivity_over_relaxation_time_by_axis_1e18_per_ohm_m_s": {"a": {"600 K": 0.00013, "900 K": 0.0072}, "b": {"600 K": 0.00013, "900 K": 0.0066}, "c": {"600 K": 0.00011, "900 K": 0.0061}}, "undoped_carriers_of_each_sign_per_cm3": {"600 K": 710000000000000.0, "900 K": 4.6e+16}, "fermi_level_below_the_valence_band_top_eV": {"300 K": [-0.06, 0.01, 0.12, 0.33], "600 K": [-0.18, -0.06, 0.08, 0.31], "900 K": [-0.35, -0.17, 0.02, 0.29]}, "conductivity_mass_in_electron_masses": {"300 K": [0.46, 0.49, 0.65, 1.0], "600 K": [0.62, 0.64, 0.73, 1.1], "900 K": [0.79, 0.8, 0.87, 1.2]}, "seebeck_mass_in_electron_masses": {"300 K": [0.5, 0.52, 0.74, 1.2], "600 K": [0.71, 0.73, 0.88, 1.2], "900 K": [0.91, 0.92, 0.99, 1.2]}, "highest_power_factor_over_relaxation_time_1e10_W_per_m_K2_s": {"300 K": 5.4, "600 K": 16, "900 K": 26}, "doping_at_that_power_factor_per_cm3": {"300 K": 3e+20, "600 K": 4e+20, "900 K": 5e+20}, "seebeck_coefficient_at_that_power_factor_microvolt_per_K": {"300 K": 70, "600 K": 116, "900 K": 143}, "with_a_coefficient_of_at_least_100_microvolt_per_K": {"highest_power_factor_over_relaxation_time_1e10_W_per_m_K2_s": {"300 K": 3.9}, "doping_at_that_power_factor_per_cm3": {"300 K": 9e+19}, "seebeck_coefficient_at_that_power_factor_microvolt_per_K": {"300 K": 101}}, "gap_of_these_bands_eV": 1.03}, "structure": {"cell": {"a": 4.596, "b": 17.388, "c": 8.071}, "sites": [["Ba", "4a", 0, 0.0388, 0], ["Ba", "4a", 0, 0.204, 0.335], ["Cd", "4a", 0, 0.406, 0.1481], ["As", "4a", 0, 0.1715, 0.7277], ["As", "4a", 0, 0.4403, 0.8001]], "relaxed_in": "r²SCAN+rVV10", "starting_structure": "a measured one from the Crystallography Open Database"}, "ground_state": {"method": "r²SCAN+rVV10", "program": "dft", "energy_above_hull_meV_per_atom": 0, "magnetic_order": "none"}, "notes_on_the_results": {"notes": ["The bands are r²SCAN's, corrected by a fit to HSE06's own levels at 36 k-points. Near the edges the fit misses a point that is left out of it by about 3 meV, on average.", "The bands have a gap of 1.03 eV, against a gap of 0.78 eV in r²SCAN with spin–orbit coupling.", "Within 0.3 eV of their top, the valence bands have maxima at Γ (one valley) and at Γ (one valley, 0.14 eV lower).", "The sums count the calculated bands' states within 1.2 eV of the band edges, with BoltzTraP2's limit on the Fermi function's argument (fd._FD_XMAX) set to 60. For the second set, our script finds the mean squared velocity at each energy in bins of 0.005 meV, on up to eight randomly shifted k-meshes.", "BoltzTraP2 interpolated the bands from 360 k-points that symmetry leaves distinct, and misses further points near the edges by about 1 meV. The crystal's lattice planes lie up to 8.7 Å apart, so each k-point near a band edge was put on a line of 16 across the zone, at right angles to those planes. As a check, the sums were repeated with lines of half as many, and with a Fourier series that is smoother from one line to the next, each time with other random shifts. That changes the given tables of Seebeck coefficients and conductivities by 1% or less, with a coefficient's size taken as at least 86 μV/K and at most 500.", "The undoped crystal's own electrons and holes change the coefficient by 10 μV/K or more up to 10¹⁸ per cm³ at 900 K, and the second set's often at heavier doping and lower temperature too. Those values hang on the gap, and on giving electrons and holes the same relaxation time.", "The undoped values hang on the gap, and the coefficient above all on the assumption that electrons and holes have the same relaxation time. At 600 and 900 K they hold only for a perfect crystal, since a real one's defects can outnumber so few carriers. At 300 K so few carriers cross the gap that they aren't given.", "The highest power factor is sought among the dopings of 10¹⁷ to 10²¹ per cm³ that give the coefficient the carriers' own sign, and leave the Fermi level within 0.5 eV of the gap. At 300 K its coefficient is under 100 μV/K in size, so the carriers' own conduction of heat would leave a poor thermoelectric.", "The remaining notes are on the crystal's structure and ground state.", "Learned potentials relaxed some other structures of this formula and put them higher, and DFT didn't calculate them, so one may still be lower.", "At its size, the gap in r²SCAN+rVV10 is typically 20 to 40% too narrow, by our tests, and can be under half the real one."]}, "run_times": {"this_property": ["r²SCAN single point, 2 runs (10 atoms): 15 s (36 k-points) and 31 s (144 k-points) on 4 vCPUs (AMD EPYC).", "r²SCAN single point with band energies (10 atoms, 80 k-points, bands at 102 k-points): 18 s on 16 vCPUs (AMD EPYC).", "r²SCAN single point with band energies (10 atoms, 80 k-points, bands at 4 k-points): 21 s on 4 vCPUs (AMD EPYC).", "r²SCAN+SOC single point with band energies, 6 runs (10 atoms, 60 k-points): from 17 s (bands at 4 k-points) to 44 s (bands at 61 k-points) on 16 vCPUs (AMD EPYC), summing to 2.8 min.", "Gaussian-process model of a hybrid's correction to the bands, 3 runs: 1 to 2 s each on 4 vCPUs, summing to 4 s.", "HSE06+SOC single point with band energies, 2 runs (10 atoms, 10 k-points, light settings): 3.0 min (bands at 12 k-points) and 4.1 min (bands at 18 k-points) on 16 vCPUs (AMD EPYC).", "r²SCAN+SOC single point with band energies, 3 runs (10 atoms, 60 k-points): from 2.2 min (bands at 85 k-points) to 2.3 min (bands at 84 k-points) on 16 vCPUs (Intel Xeon), summing to 6.8 min.", "BoltzTraP2, band interpolation and Boltzmann transport, 3 runs (10 atoms, 18 bands): from 25 s to 32 s (both of those: 360 irreducible k-points) on 4 vCPUs (AMD EPYC), summing to 84 s.", "BoltzTraP2, band interpolation and search for valleys (10 atoms, 18 bands, 112 irreducible k-points): 7 s on 4 vCPUs (AMD EPYC).", "Together these used 4.7 vCPU-hours."]}}